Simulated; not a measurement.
{"property": "binding energies and charge levels of a defect pair", "host": "α-quartz SiO₂", "formula": "SiO2", "space_group": "P3_221", "defect": "C on a site of O next to N on a site of O", "symbol": "C_O–N_O", "method": "The defects' values and the gaps are calculated by DFT, and not measured. The main ones are the hybrid HSE06's, with PBE0's and r²SCAN's beside them where those were obtained. The program is the DFT code, a plane-wave PAW code, at 420 eV, with one mean-value k-point in each supercell. In every functional the cell is held at r²SCAN's lattice, and the host's sites and the distances between them are r²SCAN's. At each charge r²SCAN relaxed many starts in the small cell (sites, bonds made or broken, spins and random moves), and the best of those in the main cell. HSE06 then relaxed the best few at the charges that might be stable, with further starts where a carrier might settle on one atom. PBE0, whose gap is wider, relaxed HSE06's lowest states again. Charged cells have Kumagai and Oba's correction (Phys. Rev. B 89, 195205), by our own code, with the static permittivity. Band edges are the perfect crystal's in the same functional, a hybrid's from a coarse mesh plus r²SCAN's change to a fine one, and they aren't shifted to the measured gap. As a check of the size, r²SCAN's lowest structures were relaxed again in the large cell. There is no spin–orbit coupling, dispersion term or vibrational energy. Each run's spin is collinear and fixed. Open shells with no net spin were tried only on dangling bonds in a covalent crystal, or where some moments had turned over by themselves. Holes on separate anions were mostly tried only with parallel spins, so their net spin is undecided.", "known_error": "Against 60 measured levels of pairs, most of them in Si and none a deep one in an oxide, this method's HSE06 missed by 0.09 eV on average and by at most 0.42, so close levels or spins may be in the wrong order, and 14 of the 60 came out metastable or at or beyond a band's edge. Against 18 measured binding energies HSE06 missed by 0.21 eV on average and by at most 0.74, nearly always binding too strongly. Other functionals' values weren't checked against measurements. Levels in wide-gap oxides and nitrides are probably less sure, since they move with the share of exact exchange. The large cell moved about 95% of r²SCAN's levels and bindings by 0.09 eV or less, though it tends to move a layered host's further. Searching 61 defects again, with three times the random moves, found a lower state in HSE06 for 5 of them, by 0.2 to 0.5 eV, and at 7 of 183 stable charges.", "definitions": "The two parts are nearest neighbours of their kinds of site, except where an atom has left its site and joins them, and an interstitial lies beside its partner or on an atom beside it. A binding energy is the separate parts' energy less the pair's, so it's positive where they attract. At a fixed charge the parts share it in the cheapest way that their counted states allow, which may leave a hole (h⁺) or an electron (e⁻) to the crystal. At a given Fermi level each has its own stable charge, and electrons come and go at that level. A neutral defect is the lowest of its neutral state and its charged ones with their carriers given to the crystal, at the band's edge or self-trapped. Each charge has the lowest sites, shape and spin that were found for it, so a level may join states on unlike sites. Levels are thermodynamic. Stable charges, structures and unlabelled values are HSE06's. A level at or just beyond an edge is of a localised state, and may lie inside the real gap, above all where HSE06's is too narrow. Another functional's values are for the same charges, from its own valence band, and may lie outside its own gap. They're left out where no such state was obtained in it, or its lowest isn't counted. A state isn't counted if a carrier has over 30% of its weight spread on the far half of the atoms, so shallow, hydrogen-like levels are missing, and such a donor or acceptor shows as charged across the gap. Nor is one in which the host breaks down at an extreme charge, by joining its anions with more holes than the parts bring or by further atoms leaving their sites, though most that have a milder charge's shape do count, as do most pairs with v_O at +2. Such states weren't searched in full. A state's energy is its cell's less the perfect cell's, with its electrons exchanged at the valence band's top and no reservoir for its atoms. Its nearest atoms are in Å from its middle. An atom's moment is the spin in its share of the cell, which can be a neighbour's dangling bond's. A small v is a vacancy.", "notes_with_values_in_HSE06_unless_they_name_another_method": ["Some of these results are doubtful; see the notes after them."], "band_gap_eV": {"HSE06": 7.78, "PBE0": 8.55, "r2SCAN": 6.6}, "binding_energies": {"at_fixed_charge": [{"reaction": "C_O(+2) + N_O(+1) → C_O–N_O(+3)", "doubt": "Undecided, since in HSE06 it would move by +1.4 eV with the rearranged states that aren't counted.", "binding_eV": {"HSE06": 3.1, "PBE0": 3.11}}, {"reaction": "C_O(+1) + N_O(0) → C_O–N_O(+1)", "binding_eV": {"HSE06": 4.44, "PBE0": 4.43, "r2SCAN": 4.32, "r2SCAN_in_the_large_cell": 4.17}}, {"reaction": "C_O(0) + N_O(0) → C_O–N_O(0)", "binding_eV": {"HSE06": 2.66, "PBE0": 2.64, "r2SCAN": 2.39, "r2SCAN_in_the_large_cell": 2.24}}, {"reaction": "C_O(0) + N_O(-1) → C_O–N_O(-1)", "binding_eV": {"HSE06": 1.15, "PBE0": 1.15, "r2SCAN": 0.84, "r2SCAN_in_the_large_cell": 0.54}}, {"reaction": "C_O(-2) + N_O(-1) → C_O–N_O(-3)", "binding_eV": {"HSE06": -1.28, "PBE0": -1.28, "r2SCAN": -1.23, "r2SCAN_in_the_large_cell": -1.3}}], "by_fermi_level_in_HSE06": [{"fermi_level": "the valence band's top", "reaction": "C_O(+2) + N_O(+1) → C_O–N_O(+3)", "doubt": "Undecided, since in HSE06 it would move by -1.0 eV with the rearranged states that aren't counted.", "binding_eV": {"HSE06": 3.1}}, {"fermi_level": "mid-gap", "reaction": "C_O(0) + N_O(-1) → C_O–N_O(0) + e⁻", "binding_eV": {"HSE06": 2.51}}, {"fermi_level": "the conduction band's bottom", "reaction": "C_O(-2) + N_O(-1) → C_O–N_O(-3)", "binding_eV": {"HSE06": -1.28}}], "between_neutral_defects_in_HSE06": {"binding_eV": {"HSE06": 2.66}, "with_their_carriers_in_the_crystal": []}}, "stable_charges_in_HSE06": [3, 1, 0, -1, -3], "charge_transition_levels": [{"transition": "(+3/+1)", "above_valence_band_eV": {"HSE06": 1.1, "PBE0": 1.51}, "below_conduction_band_in_HSE06_eV": 6.68}, {"transition": "(+1/0)", "above_valence_band_eV": {"HSE06": 3.47, "PBE0": 3.86, "r2SCAN": 2.58, "r2SCAN_in_the_large_cell": 2.6}, "below_conduction_band_in_HSE06_eV": 4.31}, {"transition": "(0/-1)", "above_valence_band_eV": {"HSE06": 5.25, "PBE0": 5.64, "r2SCAN": 4.45, "r2SCAN_in_the_large_cell": 4.61}, "below_conduction_band_in_HSE06_eV": 2.54}, {"transition": "(-1/-3)", "above_valence_band_eV": {"HSE06": 6.61, "PBE0": 7.0, "r2SCAN": 5.6, "r2SCAN_in_the_large_cell": 5.46}, "below_conduction_band_in_HSE06_eV": 1.17}], "levels_of_metastable_charges_between": [{"transition": "(+3/+2)", "above_valence_band_eV": {"HSE06": 1.86}, "below_conduction_band_in_HSE06_eV": 5.92}, {"transition": "(+2/+1)", "above_valence_band_eV": {"HSE06": 0.35, "r2SCAN": -0.41}, "below_conduction_band_in_HSE06_eV": 7.43}, {"transition": "(-1/-2)", "above_valence_band_eV": {"HSE06": 7.0, "r2SCAN": 5.81}, "below_conduction_band_in_HSE06_eV": 0.79}, {"transition": "(-2/-3)", "above_valence_band_eV": {"HSE06": 6.22, "r2SCAN": 5.39}, "below_conduction_band_in_HSE06_eV": 1.56}], "parts_alone": {"C_O": {"stable_charges_in_HSE06": [2, 0, -1, -2], "charge_transition_levels": [{"transition": "(+2/0)", "above_valence_band_eV": {"HSE06": 1.96, "PBE0": 2.35, "r2SCAN": 0.99, "r2SCAN_in_the_large_cell": 1.0}, "below_conduction_band_in_HSE06_eV": 5.82}, {"transition": "(0/-1)", "above_valence_band_eV": {"HSE06": 5.11, "PBE0": 5.51, "r2SCAN": 4.23, "r2SCAN_in_the_large_cell": 4.25}, "below_conduction_band_in_HSE06_eV": 2.68}, {"transition": "(-1/-2)", "above_valence_band_eV": {"HSE06": 5.67, "PBE0": 6.07, "r2SCAN": 4.89, "r2SCAN_in_the_large_cell": 4.83}, "below_conduction_band_in_HSE06_eV": 2.11}], "levels_of_metastable_charges_between": [{"transition": "(+2/+1)", "above_valence_band_eV": {"HSE06": 2.23, "PBE0": 2.62, "r2SCAN": 1.33, "r2SCAN_in_the_large_cell": 1.32}, "below_conduction_band_in_HSE06_eV": 5.55}, {"transition": "(+1/0)", "above_valence_band_eV": {"HSE06": 1.69, "PBE0": 2.08, "r2SCAN": 0.66, "r2SCAN_in_the_large_cell": 0.67}, "below_conduction_band_in_HSE06_eV": 6.1}]}, "N_O": {"stable_charges_in_HSE06": [1, 0, -1], "charge_transition_levels": [{"transition": "(+1/0)", "above_valence_band_eV": {"HSE06": 1.32, "PBE0": 1.71, "r2SCAN": 0.52, "r2SCAN_in_the_large_cell": 0.52}, "below_conduction_band_in_HSE06_eV": 6.47}, {"transition": "(0/-1)", "above_valence_band_eV": {"HSE06": 3.74, "PBE0": 4.14, "r2SCAN": 2.9, "r2SCAN_in_the_large_cell": 2.91}, "below_conduction_band_in_HSE06_eV": 4.04}]}}, "states": [{"method": "HSE06", "charge": 3, "stable_for_fermi_levels_eV": [0.0, 1.1], "net_spin_μB": 0, "structure": "One Si lies between the sites, with 3 O at 1.55 to 1.73 Å and 1 N at 1.72 Å. One C lies 0.68 Å from a 2-fold site of O, with 1 N at 1.14 Å and 1 Si at 1.87 Å. One N lies 0.52 Å from a 2-fold site of O, with 1 C at 1.14 Å and 1 Si at 1.72 Å. A 4-fold site of Si is empty, 1.66 Å from the Si, 2.19 Å from the C and 1.51 Å from the N. A 2-fold site of O is empty, 3.26 Å from the Si, 2.89 Å from the C and 2.76 Å from the N. The two empty sites are 1.62 Å apart.", "energy_eV": {"HSE06": 499.877}, "of_which_Kumagai_Oba_correction_eV": 2.928, "nearest_atoms": ["Si 0.19 0.37 -1.61", "C 1.22 -0.01 0.95", "N 0.78 0.43 0.00", "O -0.91 1.47 -1.53", "O -0.28 -1.12 -1.80", "O 1.63 0.62 -2.54", "Si 2.44 -0.67 2.21", "Si -3.56 -0.30 1.77", "O 1.72 -2.01 2.62"], "next_state_found": {"method": "HSE06", "higher_by_eV": {"HSE06": 0.02}, "net_spin_μB": 0, "structure": "One Si lies between the sites, with 3 O at 1.54 to 1.72 Å and 1 N at 1.72 Å. One C lies 0.57 Å from a 2-fold site of O, with 1 N at 1.14 Å and 1 Si at 1.88 Å. One N lies 0.81 Å from a 2-fold site of O, with 1 C at 1.14 Å and 1 Si at 1.72 Å. A 4-fold site of Si is empty, 1.67 Å from the Si, 2.16 Å from the C and 1.59 Å from the N. A 2-fold site of O is empty, 3.22 Å from the Si, 3.15 Å from the C and 2.94 Å from the N. The two empty sites are 1.62 Å apart."}}, {"method": "HSE06", "charge": 2, "stable_for_fermi_levels_eV": null, "net_spin_μB": 1, "structure": "One Si lies between the sites, with 3 O at 1.55 to 1.79 Å, 1 N at 1.83 Å and 1 Si at 2.46 Å. One C lies between the sites, with 1 N at 1.26 Å and 2 Si at 1.94 to 2.51 Å. One N lies 0.38 Å from a 2-fold site of O, with 1 C at 1.26 Å and 2 Si at 1.83 to 1.87 Å. A 2-fold site of O is empty, 2.65 Å from the Si, 1.47 Å from the C and 2.40 Å from the N. A 4-fold site of Si is empty, 1.12 Å from the Si, 1.46 Å from the C and 1.30 Å from the N. The two empty sites are 1.61 Å apart. Its largest moments, in μB, are 0.76 on C.", "energy_eV": {"HSE06": 501.736}, "of_which_Kumagai_Oba_correction_eV": 1.432}, {"method": "HSE06", "charge": 1, "stable_for_fermi_levels_eV": [1.1, 3.47], "net_spin_μB": 0, "structure": "One C lies between the sites, with 1 N at 1.32 Å and 2 Si at 1.95 to 1.97 Å. One N lies 0.66 Å from a 2-fold site of O, with 1 C at 1.32 Å and 2 Si at 1.84 to 1.90 Å. A 2-fold site of O is empty, 1.46 Å from the C and 2.75 Å from the N. Those two atoms are 1.32 Å apart.", "energy_eV": {"HSE06": 502.087}, "of_which_Kumagai_Oba_correction_eV": 0.391, "nearest_atoms": ["C -0.06 -0.08 -0.10", "N -1.14 -0.48 0.55", "Si -0.63 -1.26 2.14", "Si -0.16 1.14 -1.61", "Si -2.97 -0.64 0.07", "Si 1.52 -1.11 0.43", "O 1.18 1.70 -2.34", "O 0.81 -1.84 1.70"], "next_state_found": {"method": "HSE06", "higher_by_eV": {"HSE06": 0.07}, "net_spin_μB": 0, "structure": "One C lies 0.76 Å from a 2-fold site of O, with 1 N at 1.32 Å and 2 Si at 1.91 to 1.98 Å. One N lies between the sites, with 1 C at 1.32 Å and 2 Si at 1.87 to 1.88 Å. A 2-fold site of O is empty, 2.65 Å from the C and 1.36 Å from the N. Those two atoms are 1.32 Å apart."}}, {"method": "HSE06", "charge": 0, "stable_for_fermi_levels_eV": [3.47, 5.25], "net_spin_μB": 1, "structure": "One C lies between the sites, with 1 N at 1.45 Å and 2 Si at 1.86 to 1.87 Å. One N lies 0.57 Å from a 2-fold site of O, with 1 C at 1.45 Å and 2 Si at 1.75 to 1.77 Å. A 2-fold site of O is empty, 1.41 Å from the C and 2.83 Å from the N. Those two atoms are 1.45 Å apart. Its largest moments, in μB, are 0.66 on C and 0.18 on N.", "energy_eV": {"HSE06": 505.557}, "of_which_Kumagai_Oba_correction_eV": 0, "nearest_atoms": ["C -0.01 -0.05 -0.12", "N -1.20 -0.49 0.59", "Si -0.65 -1.21 2.08", "Si -2.88 -0.68 0.08", "Si -0.14 1.10 -1.57", "Si 1.46 -1.11 0.36", "O 1.20 1.68 -2.33"], "next_state_found": {"method": "HSE06", "higher_by_eV": {"HSE06": 0.1}, "net_spin_μB": 1, "structure": "One N lies between the sites, with 1 C at 1.46 Å and 2 Si at 1.76 to 1.77 Å. One C lies 0.70 Å from a 2-fold site of O, with 1 N at 1.46 Å and 2 Si at 1.84 to 1.88 Å. A 2-fold site of O is empty, 1.28 Å from the N and 2.70 Å from the C. Those two atoms are 1.46 Å apart. Its largest moments, in μB, are 0.67 on C and 0.17 on N."}}, {"method": "HSE06", "charge": -1, "stable_for_fermi_levels_eV": [5.25, 6.61], "net_spin_μB": 0, "structure": "One C lies 0.81 Å from a 2-fold site of O, with 1 N at 1.53 Å and 2 Si at 1.77 to 1.78 Å. One N lies between the sites, with 1 C at 1.53 Å and 2 Si at 1.70 Å. A 2-fold site of O is empty, 2.78 Å from the C and 1.26 Å from the N. Those two atoms are 1.53 Å apart.", "energy_eV": {"HSE06": 510.803}, "of_which_Kumagai_Oba_correction_eV": 0.322, "nearest_atoms": ["C -0.79 -0.95 -0.74", "N 0.02 0.12 0.00", "Si 1.38 0.96 -0.58", "Si -0.93 0.93 1.17", "Si -0.57 -2.64 -0.28", "Si -1.90 -0.65 -2.09", "O 2.59 1.14 0.50", "O -0.11 1.95 2.15"], "next_state_found": {"method": "HSE06", "higher_by_eV": {"HSE06": 0.3}, "net_spin_μB": 0, "structure": "One C lies between the sites, with 1 N at 1.57 Å and 2 Si at 1.77 to 1.79 Å. One N lies 0.50 Å from a 2-fold site of O, with 1 C at 1.57 Å and 2 Si at 1.70 Å. A 2-fold site of O is empty, 1.34 Å from the C and 2.90 Å from the N. Those two atoms are 1.57 Å apart."}}, {"method": "HSE06", "charge": -2, "stable_for_fermi_levels_eV": null, "net_spin_μB": 1, "structure": "One C lies 0.34 Å from a 2-fold site of O, with 2 Si at 1.74 to 1.75 Å. One N lies on a 2-fold site of O, with 2 Si at 1.61 to 1.62 Å. Those two atoms are 3.34 Å apart. Its largest moments, in μB, are 0.79 on C.", "energy_eV": {"HSE06": 517.801}, "of_which_Kumagai_Oba_correction_eV": 1.388}, {"method": "HSE06", "charge": -3, "stable_for_fermi_levels_eV": [6.61, 7.78], "net_spin_μB": 0, "structure": "One Si lies between the sites, with 3 O at 1.62 to 1.65 Å and 1 C at 1.78 Å. One C lies 0.42 Å from a 2-fold site of O, with 3 Si at 1.75 to 1.78 Å. One N lies on a 2-fold site of O, with 2 Si at 1.60 to 1.61 Å. A 4-fold site of Si is empty, 1.42 Å from the Si, 3.20 Å from the C and 5.23 Å from the N.", "energy_eV": {"HSE06": 524.019}, "of_which_Kumagai_Oba_correction_eV": 2.954, "nearest_atoms": ["Si 0.86 0.75 0.11", "C 0.55 -0.51 -1.11", "N -2.41 -2.02 -0.07", "Si -3.87 -2.23 -0.70", "Si -1.40 -2.53 1.07", "O 0.56 0.22 1.62", "O -0.02 2.08 -0.25", "O 2.41 1.31 0.22", "Si -0.47 -0.13 -2.48", "Si 0.98 -2.15 -0.66", "O 0.86 2.89 2.50"], "next_state_found": {"method": "HSE06", "higher_by_eV": {"HSE06": 0.18}, "net_spin_μB": 0, "structure": "One Si lies between the sites, with 3 O at 1.63 to 1.65 Å and 1 C at 1.78 Å. One Si lies between the sites, with 1 N at 1.63 Å and 3 O at 1.64 to 1.65 Å. One C lies 0.36 Å from a 2-fold site of O, with 3 Si at 1.75 to 1.78 Å. One N lies 0.53 Å from a 2-fold site of O, with 2 Si at 1.61 to 1.63 Å. A 4-fold site of Si is empty, 5.37 Å from the Si, 1.50 Å from the Si and 6.69 Å from the C. A 4-fold site of Si is empty, 1.49 Å from the Si, 3.07 Å from the Si and 3.25 Å from the C. The two empty sites are 4.38 Å apart."}}], "search": {"charges_tried": [-5, -4, -3, -2, -1, 0, 1, 2, 3, 4, 5], "r2SCAN_relaxations_in_the_small_cell": 667, "r2SCAN_relaxations_in_the_main_cell": 71, "HSE06_relaxations": 31}, "host_crystal": {"lattice": "relaxed in r²SCAN", "primitive_cell_Å": ["4.9208 0.0000 0.0000", "-2.4604 4.2615 0.0000", "0.0000 0.0000 5.4165"], "atoms_Å": ["Si 2.3079 0.0000 3.6110", "Si -1.1539 1.9987 1.8055", "Si 1.3064 2.2628 0.0000", "O -1.0889 3.1153 2.9720", "O 0.3069 1.7608 1.1665", "O 0.7820 3.6469 4.7775", "O 3.2424 0.6146 2.4444", "O 1.3715 1.1462 4.2499", "O 2.7673 2.5007 0.6389"], "static_permittivity_in_r2SCAN_xx_yy_zz": [4.4, 4.4, 4.6], "supercells": {"small": {"atoms": 72, "nearest_image_Å": 10.1}, "main": {"atoms": 144, "nearest_image_Å": 13, "matrix": [[-2, 1, 0], [-2, -3, 0], [2, 1, 2]], "k_point": [0.23, -0.23, -0.25]}, "large": {"atoms": 288, "nearest_image_Å": 16.9}}}, "notes_on_the_results": {"notes_with_values_in_HSE06_unless_they_name_another_method": ["C_O–N_O(+3) has a charge correction of 2.9 eV, so its energy is less sure.", "C_O–N_O(+3) fits a point charge poorly, so its correction may be off by 0.2 eV, by a rough estimate.", "C_O–N_O(-1) has rearranged so that its parts' sites are 3.58 Å apart, against 2.62 Å for the nearest such sites, so its binding and levels aren't those of a plain pair on nearest sites. One on neighbouring sites was 0.30 eV higher.", "C_O–N_O(-1) moves, in r²SCAN, by +0.29 eV in the large cell, so its energy isn't converged with the size.", "C_O–N_O(-3) has a charge correction of 3.0 eV, so its energy is less sure.", "C_O–N_O(-3) fits a point charge poorly, so its correction may be off by 0.2 eV, by a rough estimate.", "C_O–N_O(+3) has a state in which atoms of the host have joined or left their sites, which isn't counted, whether the host or a guest holds the further holes. It would lie under the less positive charges for a Fermi level below 1.83 eV. The state that is given lies 1.44 eV above it.", "C_O–N_O(+5) has a state in which atoms of the host have joined or left their sites, which isn't counted, whether the host or a guest holds the further holes. It would lie under the less positive charges for a Fermi level below 0.03 eV.", "C_O(+3) has a state in which atoms of the host have joined or left their sites, which isn't counted, whether the host or a guest holds the further holes. It would lie under the less positive charges for a Fermi level below 0.35 eV.", "C_O(+4) has a state in which atoms of the host have joined or left their sites, which isn't counted, whether the host or a guest holds the further holes. It would lie under the less positive charges for a Fermi level below 1.23 eV."]}, "run_times": ["search of many r²SCAN relaxations, four at a time, in the small cell, 14 runs (72 atoms): 634 to 1,605 s each on 16 vCPUs (AMD EPYC).", "r²SCAN relaxation, in the main cell, 72 runs: 29 to 272 s each on 8 vCPUs (AMD EPYC, Intel Xeon).", "HSE06 band edges, in the primitive cell (9 atoms): 14 s on 32 vCPUs (AMD EPYC).", "r²SCAN band edges, in the primitive cell, 2 runs (9 atoms): 5 to 16 s each on 32 vCPUs (AMD EPYC).", "HSE06 relaxation, in the main cell, 32 runs: 5 to 15 s each on one H100.", "r²SCAN relaxation, in the large cell: 27 s on 32 vCPUs (AMD EPYC).", "r²SCAN relaxation, in the large cell, 5 runs: 6 to 8 s each on one H100.", "PBE0 relaxation, in the main cell, 6 runs: 5 to 7 s each on one H100.", "PBE0 band edges, in the primitive cell (9 atoms): 12 s on 32 vCPUs (AMD EPYC)."]}